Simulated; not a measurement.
{"formula": "Rb4YbI6", "space_group": "R-3c", "property": "dielectric response", "method": {"name": "r²SCAN perturbation theory for the field, and r²SCAN+rVV10 finite displacements for the vibrations, at 0 K", "program": "dft", "known_error": "In our tests against measurements, in r²SCAN, electronic permittivities under 5, in transition metals' compounds, were typically 10% off (4 crystals), and static ones under 20 were 4% off (85, mostly measured at room temperature)."}, "notes": ["In our tests on crystals that have gaps under 1.5 eV and no Pb or Bi, the electronic permittivity was up to 40% off.", "The indices and the reflectance, at normal incidence, hold well below the gap and above the vibrations, and the polarisability is by Clausius and Mossotti's relation. A single permittivity is a mean over directions, and the single index and the reflectance follow from the mean electronic permittivity. The principal indices are listed lowest first, and the birefringence is their spread.", "Tensors have x along a and y in the plane of a and b, and a Born tensor is that of the atom at its site's listed position, with a row for each direction of the field. An element's sites are numbered in the structure's order.", "The listed frequencies are harmonic, at Γ and transverse, with each degenerate set given once. Stability away from Γ wasn't calculated.", "The remaining notes are on the crystal's structure and ground state.", "r²SCAN binds trivalent Yb too weakly, by about 0.6 eV for each Yb atom beyond its usual error, and divalent YbCl₂ by 0.4, in our tests against measurement.", "r²SCAN puts ytterbium's filled 4f states too high, so the real gap may be much wider than r²SCAN's.", "The ground state's band edges weren't searched for again with spin–orbit coupling, so its gap with that may be too wide. The ground state's two gaps alone don't show whether spin–orbit coupling has inverted the bands.", "With spin–orbit coupling a gap in r²SCAN+rVV10 is usually too narrow, unless the bands are inverted, so it needn't be nearer the real one than the gap without."], "caution": "Some of these results are doubtful; see the notes after them.", "structure": {"cell": {"a": 13.993, "c": 17.349}, "sites": [["Rb", "6a", 0, 0, 0.25], ["Rb", "18e", 0.3817, 0, 0.25], ["Yb", "6b", 0, 0, 0], ["I", "36f", 0.0335, 0.1963, 0.396]], "relaxed_in": "r²SCAN+rVV10", "starting_structure": "a calculated one from the Materials Project"}, "values": {"static_permittivity": 5.73, "electronic_permittivity": 3.13, "ionic_permittivity": 2.6, "refractive_index": 1.77, "principal_refractive_indices": [1.769, 1.77, 1.77], "birefringence": 0.001, "reflectance_below_the_gap": 0.077, "electronic_polarisability_Å3_per_formula_unit": 48.6, "static_permittivity_tensor": [[5.91, 0, 0], [0, 5.91, 0], [0, 0, 5.37]], "electronic_permittivity_tensor": [[3.13, 0, 0], [0, 3.13, 0], [0, 0, 3.13]], "born_charges_e": [{"site": "Rb1", "mean": 1.13, "tensor": [[0.93, 0, 0], [0, 0.93, 0], [0, 0, 1.52]]}, {"site": "Rb2", "mean": 1.23, "tensor": [[1.2, 0, 0], [0, 1.35, 0.16], [0, 0.15, 1.14]]}, {"site": "Yb", "mean": 2.11, "tensor": [[2.1, 0.05, 0], [-0.05, 2.1, 0], [0, 0, 2.14]]}, {"site": "I", "mean": -1.16, "tensor": [[-1.04, 0.15, -0.11], [0.1, -1.25, 0.21], [-0.1, 0.19, -1.18]]}], "infrared_active_frequencies_cm-1": [35, 37, 40, 49, 50, 55, 59, 64, 66, 69, 73, 74, 85, 95, 102, 108, 111], "permittivity_that_each_adds": [0.04, 0.01, 0.03, 0.0, 0.21, 0.06, 0.08, 0.08, 0.27, 0.28, 0.09, 0.4, 0.25, 0.5, 0.18, 0.11, 0.0], "other_optical_frequencies_cm-1": [18, 36, 39, 39, 44, 46, 46, 54, 55, 55, 59, 63, 65, 67, 73, 75, 77, 82, 82, 84, 92, 96, 98, 106, 108], "highest_polar_longitudinal_frequency_cm-1": 119}, "ground_state": {"method": "r²SCAN+rVV10", "program": "dft", "energy_above_hull_meV_per_atom": 0, "magnetic_order": "none"}, "notes_on_the_results": {"notes": ["The least direct gap is only 0.96 eV in r²SCAN+rVV10, whose gaps are usually too narrow, so the electronic permittivity and the figures that grow with it may be too large. In our tests r²SCAN's ε∞ was 7% above measurement in GaAs, but 29% in Cu₂O, whose band edge has d states.", "Of the 2.60 that the ions add to the mean permittivity, 0.50 comes from the vibration at 95 cm⁻¹ (kinetic energy 41% Rb, 33% I and 26% Yb), 0.40 from that at 74 cm⁻¹ (82% Rb and 17% I) and 0.28 from that at 69 cm⁻¹ (77% I and 17% Rb). The lowest vibration that adds 0.1 or more is at 50 cm⁻¹ (49% I and 44% Rb), and adds 0.21. The polar vibrations' mean frequency, weighted by what each adds and taken over inverse squares, is 73 cm⁻¹. That leaves out those under 50 cm⁻¹, which together add only 0.08.", "The lowest optical vibration's kinetic energy is 59% I and 41% Rb, and the highest one's 43% Rb, 29% Yb and 28% I.", "The lowest frequency is too near zero to tell whether the crystal would distort, since for such a vibration a real one under 20 cm⁻¹ can't be told from an imaginary one.", "Spin–orbit coupling more than halves the gap in r²SCAN+rVV10, so these values, which leave it out, may be far off.", "The structure's symmetry forbids piezoelectricity."]}, "run_times": {"this_property": ["r²SCAN+rVV10 finite-difference Γ-point phonons with their ground state (22 atoms, 32 k-points): 54 min on 16 vCPUs (Intel Xeon).", "r²SCAN DFPT permittivity and Born charges with their ground state (22 atoms, 32 k-points, 32-point k-mesh for the field's response in a reduced basis): 15 min on 16 vCPUs (Intel Xeon).", "Together these used 19 vCPU-hours."]}}